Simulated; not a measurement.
{"series": "Loss of Cl from MF3Cl as a radical, in the gas", "what_changes": "the central atom, M", "about": "These values are gathered from the members' own records, and the series may have further members that aren't given here. A pair of members is compared in the methods that have both. The methods disagree on it if two put it in opposite orders, each by more than any stated margin, and it's otherwise too close to tell if one is within that margin. Signs are counted likewise. A percentage is null where the mean size is within the margin. Agreement between methods doesn't show that they're right.", "quantities": [{"quantity": "the reaction's enthalpy at 298 K, in kJ/mol", "methods_and_checks": [{"for": ["TiF3Cl", "ZrF3Cl", "HfF3Cl"], "about": "Single points, in Gaussian bases, on PBE0-D3(BJ) structures, with shared vibrational and spin–orbit terms. CCSD(T) is in a triple-zeta basis, with MP2's correction to quadruple zeta. A member may never have been made. The check that follows covers only the members that are marked as within it. On 30 measured transition metals' bond enthalpies (nearly all to F, Cl or methyl, and none of them to Zr or Hf), ωB97M-V is off by a mean of 18 kJ/mol (4.8%), and passes the marks that were set beforehand."}, {"for": ["CF3Cl", "SiF3Cl", "GeF3Cl", "SnF3Cl"], "about": "Single points, in Gaussian bases, on PBE0-D3(BJ) structures, with shared vibrational and spin–orbit terms. CCSD(T) is in a triple-zeta basis, with MP2's correction to quadruple zeta. A member may never have been made. The check that follows covers only the members that are marked as within it. On 36 measured main-group bond enthalpies (nearly all to H, halogens or alkyls, and none of them to Ga or In), ωB97M-V is off by a mean of 10 kJ/mol (3.1%), and passes the marks that were set beforehand."}], "members": [{"member": "TiF3Cl", "note": "It's within the check.", "ωB97M-V": 380.6, "PBE0-D3(BJ)": 391.6, "r²SCAN-D4": 427.0, "ωB97M(2)": 392.9, "CCSD(T)": 387.9}, {"member": "ZrF3Cl", "ωB97M-V": 495.5, "PBE0-D3(BJ)": 490.5, "r²SCAN-D4": 497.8, "ωB97M(2)": 492.2, "CCSD(T)": 489.7}, {"member": "HfF3Cl", "ωB97M-V": 512.7, "PBE0-D3(BJ)": 503.6, "r²SCAN-D4": 510.6, "ωB97M(2)": 507.7, "CCSD(T)": 509.7}, {"member": "CF3Cl", "note": "It's within the check.", "ωB97M-V": 369.1, "PBE0-D3(BJ)": 354.0, "r²SCAN-D4": 350.5, "ωB97M(2)": 362.8, "CCSD(T)": 356.9}, {"member": "SiF3Cl", "note": "It's within the check.", "ωB97M-V": 497.4, "PBE0-D3(BJ)": 478.7, "r²SCAN-D4": 480.1, "ωB97M(2)": 489.2, "CCSD(T)": 488.2}, {"member": "GeF3Cl", "note": "It's within the check.", "ωB97M-V": 386.8, "PBE0-D3(BJ)": 384.6, "r²SCAN-D4": 384.0, "ωB97M(2)": 392.3, "CCSD(T)": 395.8}, {"member": "SnF3Cl", "note": "It's within the check.", "ωB97M-V": 349.0, "PBE0-D3(BJ)": 343.7, "r²SCAN-D4": 343.0, "ωB97M(2)": 350.7, "CCSD(T)": 350.0}], "agreement": {"margin": 4.0, "all methods": {"on_each_member's_sign": {"agree": 7, "disagree": 0}, "on_each_pair's_order": {"agree": 19, "disagree": 1, "too_close_to_tell": 1}}, "PBE0-D3(BJ) against ωB97M-V": {"on_each_member's_sign": {"agree": 7, "disagree": 0}, "on_each_pair's_order": {"agree": 19, "disagree": 1, "too_close_to_tell": 1}, "mean_difference": -6.34, "mean_absolute_difference_as_percent_of_the_mean_size": 2.2, "mean_absolute_difference_in_changes_between_members_as_percent_of_their_mean_size": 13.8}, "r²SCAN-D4 against ωB97M-V": {"on_each_member's_sign": {"agree": 7, "disagree": 0}, "on_each_pair's_order": {"agree": 19, "disagree": 1, "too_close_to_tell": 1}, "mean_difference": 0.271, "mean_absolute_difference_as_percent_of_the_mean_size": 3.2, "mean_absolute_difference_in_changes_between_members_as_percent_of_their_mean_size": 27.6}, "ωB97M(2) against ωB97M-V": {"on_each_member's_sign": {"agree": 7, "disagree": 0}, "on_each_pair's_order": {"agree": 19, "disagree": 0, "too_close_to_tell": 2}, "mean_difference": -0.471, "mean_absolute_difference_as_percent_of_the_mean_size": 1.4, "mean_absolute_difference_in_changes_between_members_as_percent_of_their_mean_size": 10.6}, "CCSD(T) against ωB97M-V": {"on_each_member's_sign": {"agree": 7, "disagree": 0}, "on_each_pair's_order": {"agree": 20, "disagree": 0, "too_close_to_tell": 1}, "mean_difference": -1.84, "mean_absolute_difference_as_percent_of_the_mean_size": 1.6, "mean_absolute_difference_in_changes_between_members_as_percent_of_their_mean_size": 12.0}}}, {"quantity": "the length of the bond that breaks, in Å", "methods_and_checks": ["Relaxed in PBE0-D3(BJ), in the DFT code. On 33 measured gas-phase bond lengths, PBE0-D3(BJ) is off by a mean of 0.009 Å (0.5%), and passes the marks that were set beforehand."], "members": [{"member": "TiF3Cl", "PBE0-D3(BJ)": 2.178}, {"member": "ZrF3Cl", "PBE0-D3(BJ)": 2.342}, {"member": "HfF3Cl", "PBE0-D3(BJ)": 2.324}, {"member": "CF3Cl", "PBE0-D3(BJ)": 1.755}, {"member": "SiF3Cl", "PBE0-D3(BJ)": 2.0}, {"member": "GeF3Cl", "PBE0-D3(BJ)": 2.082}, {"member": "SnF3Cl", "PBE0-D3(BJ)": 2.264}]}]}